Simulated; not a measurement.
{"formula": "CaAu2Sn3", "space_group": "C2/m", "property": "Mössbauer parameters", "of": {"nucleus": "119Sn"}, "method": {"name": "r²SCAN", "program": "dft", "known_error": "In our tests its isomer shifts missed 27 measured ones by 0.12 mm/s on average, and its splittings were typically a quarter off, and too large for tin(II)."}, "notes": ["The parameters are for atoms at rest. Velocities are for the γ ray of 23.87 keV. The splitting has the sign of eQVzz, for the excited level's tabulated quadrupole moment Q of −132 mb (Stone, IAEA, INDC(NDS)-0833, 2021). A site's number counts its element's sites in the structure's order.", "The isomer shift is against CaSnO₃ or SnO₂, from the density at the nucleus by a straight line that is fitted to the measured shifts of 27 sites. How well it ranks similar crystals hasn't been tested.", "Spin–orbit coupling is left out, which can move the gradients at and beside Au and Sn. In our tests it moved some heavy elements' by next to nothing, and Bi's in Bi₂Se₃ by over half.", "The remaining notes are on the crystal's structure and ground state.", "r²SCAN puts grey tin, the reference for Sn, about 0.1 eV per atom too far below white tin, the metal (against the real difference in Mehl et al., arXiv:2010.07168). So a metal's formation energy can be about 0.1 eV too high for each Sn atom, as our fit to measured intermetallics also finds, with a wide scatter. That changes its energy above the hull only where elemental Sn is a competing phase."], "values": {"sites": {"Sn1": {"isomer_shift_mm_per_s": 2.22, "quadrupole_splitting_mm_per_s": 0.89, "Vzz_1e21_V_per_m2": -10.2, "asymmetry": 0.6, "Vzz_axis": "at 53° to its shortest bond (to Au)"}, "Sn2": {"isomer_shift_mm_per_s": 2.52, "quadrupole_splitting_mm_per_s": -1.19, "Vzz_1e21_V_per_m2": 13.3, "asymmetry": 0.73, "Vzz_axis": "at 59° to its shortest bond (to Au)"}, "Sn3": {"isomer_shift_mm_per_s": 2.31, "quadrupole_splitting_mm_per_s": -0.59, "Vzz_1e21_V_per_m2": 6.72, "asymmetry": 0.65, "Vzz_axis": "at 41° to its shortest bond (to Au)"}}, "mean_isomer_shift_mm_per_s": 2.35}, "structure": {"cell": {"a": 16.775, "b": 4.416, "c": 8.656, "beta": 113.9}, "sites": [["Ca", "4i", 0.1186, 0, 0.1252], ["Au", "4i", 0.2041, 0, 0.6615], ["Au", "4i", 0.4913, 0, 0.1544], ["Sn", "4i", 0.0374, 0, 0.6811], ["Sn", "4i", 0.3142, 0, 0.1375], ["Sn", "4i", 0.3407, 0, 0.5553]], "relaxed_in": "r²SCAN", "starting_structure": "a calculated one from the Alexandria database"}, "ground_state": {"method": "r²SCAN", "program": "dft", "energy_above_hull_meV_per_atom": 55, "magnetic_order": "none"}, "notes_on_the_results": {"notes": ["By Löwdin's projections, Sn1's valence shell holds 1.55 s and 2.71 p electrons, of which the p orbital along the axis of Vzz holds 1.00 electrons, and the two across it 0.86 each on average; Sn2's valence shell holds 1.62 s and 2.71 p electrons, of which the p orbital along the axis of Vzz holds 0.78 electrons, and the two across it 0.96 each on average; Sn3's valence shell holds 1.64 s and 2.74 p electrons, of which the p orbital along the axis of Vzz holds 0.85 electrons, and the two across it 0.95 each on average. These counts move charge from anions to cations, so they compare only between sites with like neighbours, and to about 0.03 electron. In our tests an imbalance of under 0.2 electron followed the gradient poorly. In a few test crystals an s electron was worth about +3.6 mm/s of shift, and a p electron −0.4."]}, "run_times": {"this_property": ["r²SCAN single point with electric field gradients, 2 runs (12 atoms): 18 s (384 k-points) and 35 s (768 k-points) on 16 vCPUs (AMD EPYC).", "r²SCAN single point (12 atoms, 384 k-points): 27 s on 16 vCPUs (AMD EPYC).", "Together these used 21 vCPU-minutes."]}}